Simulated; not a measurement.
{"formula": "SiH2", "space_group": "P2_1/m", "property": "Bader charges", "method": {"name": "r²SCAN+rVV10, with Bader's analysis of the density", "program": "our DFT code", "known_error": "In our tests on over 100 crystals, our DFT code's and VASP's mean charges of an element differed by 0.01 e in the median, and by about 0.3 e at most, in perchlorates, where our DFT code's match a calculation with all the electrons."}, "notes": ["Sites are numbered by element in the order of the structure's list, and are given only where an element's atoms differ by 0.05 e or more.", "A Bader charge is not an oxidation state: in a salt it's usually smaller, and in an alloy it also counts how the atoms share the space.", "Our own script averages the atoms' charges, and gives any maximum of the density on a bond between two like atoms of a non-metal or metalloid to those atoms.", "The remaining notes are on the crystal's structure and ground state.", "In a crystal of molecules, the gap in r²SCAN+rVV10 was typically 35 to 45% narrower than by G₀W₀ in our tests."], "structure": {"cell": {"a": 4.654, "b": 12.96, "c": 6.692, "beta": 97.44}, "sites": [["Si", "2e", 0.0597, 0.25, 0.4308], ["Si", "4f", 0.1869, 0.6032, 0.7085], ["Si", "4f", 0.4555, 0.6591, 1.0117], ["H", "2e", 0.1004, 0.25, 0.6554], ["H", "2e", 0.3562, 0.25, 0.3669], ["H", "4f", -0.0191, 0.5185, 0.7385], ["H", "4f", 0.2395, 0.1221, 0.9792], ["H", "4f", 0.3383, 0.6179, 0.1926], ["H", "4f", 0.391, 0.5654, 0.5712]], "relaxed_in": "r²SCAN+rVV10", "starting_structure": "a calculated one from the Materials Project"}, "values": {"mean_charges_e": {"Si": 1.34, "H": -0.67}, "charges_of_unlike_sites_e": {"Si1": 1.24, "Si2": 1.4, "Si3": 1.32}, "mean_basin_volumes_Å3": {"Si": 14.7, "H": 12.7}}, "ground_state": {"method": "r²SCAN+rVV10", "program": "our DFT code", "energy_above_hull_meV_per_atom": 51, "magnetic_order": "none"}, "run_times": {"this_property": ["Our DFT code, r²SCAN+rVV10 single point with Bader charges (30 atoms, 96 k-points): 14 s on 16 vCPUs (AMD EPYC)."]}}